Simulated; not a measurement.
{"formula": "GaAlAs2", "space_group": "P-4m2", "property": "point defect", "of": {"defect": "Co on Ga's site"}, "method": {"name": "r²SCAN supercell at one k-point, searched from several starting structures in PBEsol, corrected for its size, and set against HSE06's band edges, with the energies of the states that are stable or nearly so from a larger supercell of 96 atoms", "program": "VASP 6.6.1, with our DFT code for the band edges and the permittivity, and pydefect 0.10.1 for the correction", "known_error": "Twenty-nine levels of Ti to Cu, nearly all in tetrahedral semiconductors, were 0.2 eV from measured ones on average, but both in gaps of over 3.5 eV were 0.8 too high; formation energies were 0.5 eV off for Schottky and Frenkel pairs, nearly all in halides, and a like calculation of neutral oxygen vacancies was 0.8 eV off; those tests had no larger supercell."}, "notes": ["Charges from +2 to −4 were calculated, in a supercell of 48 atoms whose images lie 10.6 Å apart. There, at one mean-value k-point, away from Γ, VASP relaxed 34 defect structures with PBEsol, and then, with r²SCAN, the best at each charge that the defect held. A relaxation stops, often at its first step in the second functional, once it is predicted to gain under 4 meV more in the first or 8 meV in the second, and that gain is counted. One that runs out of steps may have up to 50 meV left. The size correction (after Kumagai and Oba) uses a static permittivity of 11.7 to 11.8 by axis.", "Where Co has a partly filled d or f shell, its levels are less sure, since r²SCAN misplaces such a shell.", "An electron that might trap itself beside it wasn't sought. Only the nearest neighbours are listed, so longer bonds may be left out.", "The remaining notes are on the crystal's structure and ground state.", "The gap in r²SCAN is typically 20 to 30% too narrow, by our tests."], "caution": "Some of these results are doubtful; see the notes after them.", "values": {"host_band_gap_eV": 1.84, "stable_charges": [0, -1], "transition_levels": [{"charges": "0/-1", "above_valence_band_eV": 0.22, "below_conduction_band_eV": 1.62}], "formation_energy_with_fermi_level_at_valence_band_top_eV": {"0": 1.68, "-1": 1.9, "-2": 3.86}, "formation_energy_with_fermi_level_in_mid_gap_eV": 0.97, "growth_for_these_energies": {"favours_the_defect": "most", "chemical_potentials_from_elements_at_0_K_eV": {"Co": -0.16, "Ga": -0.57}, "in_equilibrium_with": ["solid AlAs from the Materials Project", "solid CoAl from the Materials Project", "solid CoAs₂ from the Materials Project"]}, "unpaired_electrons": {"0": 2, "-1": 3}}, "structure": {"cell": {"a": 4.013, "c": 5.668}, "sites": [["Ga", "1a", 0, 0, 0], ["Al", "1c", 0.5, 0.5, 0.5], ["As", "2g", 0, 0.5, 0.2507]], "relaxed_in": "r²SCAN", "starting_structure": "an ordered model of a disordered alloy, made by putting other elements into a structure from the Materials Project or the Crystallography Open Database and relaxing it with the learned potential PET-OMat"}, "ground_state": {"method": "r²SCAN", "program": "our DFT code", "energy_above_hull_meV_per_atom": 4, "magnetic_order": "none"}, "notes_on_the_results": {"notes": ["Aligned by the mean electrostatic potential, HSE06's valence-band top lies 0.20 eV below r²SCAN's, and its conduction-band bottom 0.19 eV above r²SCAN's, whose gap is 1.45 eV with the supercell's settings. Unless it is said below, a deep level stays put while those edges move, so its depth changes by that edge's shift.", "With r²SCAN, VASP also relaxed the states that are stable or nearly so in a larger supercell, of 96 atoms whose images lie 13.9 Å apart, and corrected them likewise. That changed their energies by −0.01 eV at +2, +0.12 eV at 0, +0.01 eV at −1 and −0.03 eV at −2. The results include those changes, while the structures, the relaxation that follows a capture and any other state's energy are the first cell's. Counting from the valence-band top, the first cell alone gave (0/−1) at 0.33 eV. A still larger cell might move (0/−1) by up to as much again, either way.", "At a charge of 0 the hole has a wide orbital made of the band's own states, so that hole's energy is counted from the valence-band top, and moves with it from r²SCAN to HSE06.", "At a charge of 0, with two unpaired electrons and 87% of the atoms' spin on one Co, it has 4 As at 2.36 Å, where Ga had 4 As at 2.46 Å. At a charge of −1, with three unpaired electrons and 88% of the atoms' spin on one Co, it has 4 As at 2.39 Å, where Ga had 4 As at 2.46 Å.", "These energies put the crystal 4 meV per atom above its competing phases of other formulas, which is within the functional's error, so it is taken as level with them, which narrows the chemical potentials' range or fixes them.", "The following capture's numbers are only for information, and aren't settled, since a carrier has a wide orbital, which so small a cell confines. At a charge of 0 the defect can capture an electron from the conduction-band bottom, which frees 1.62 eV. The atoms then move, by 1.1 amu^½ Å in mass-weighted distance, and give 0.13 eV to phonons, so the emission peaks at 1.49 eV. Of that relaxation, 0.04 eV is the correction for the cell's size, mostly for the ions' polarisation beyond it. The motion and its forces are only those within the cell. By the forces that set off that motion, the phonons' mean energy is 31 meV, and so the Huang–Rhys factor is 4.2. That makes the band 0.15 eV wide at half its height in the cold, and 0.20 eV at 300 K. The two states' parabolas cross 4.3 eV up, which is the classical barrier to capture without light. Any error in HSE06's gap passes into these energies.", "These further numbers aren't settled. A state at a charge of +1 isn't counted, since a carrier is too loosely held for this method to be trusted on its energy. If it is counted, then by r²SCAN's own states, at +2, +1, 0, −1, −2, −3 and −4, (+1/0) lies 0.14 eV above the valence-band top. A carrier in a wide orbital is counted from its band edge there, and moves with it from r²SCAN to HSE06. The energy of so spread a hole depends on the cell. At its one k-point, the perfect crystal's highest filled level lies 0.13 eV below the valence-band top.", "With the Fermi level at the valence-band top, the formation energy is 1.69 eV at a charge of +2, 6.80 eV at −3 and 10.19 eV at −4. By these runs those charges are never stable, and in a larger cell the defect may not keep them.", "Another form of this crystal is 1 meV per atom lower, so this one may be unstable to a distortion that this supercell can't hold."]}, "run_times": {"this_property": ["Our DFT code, r²SCAN single point (4 atoms, 96 k-points): 5 s on 4 vCPUs (AMD EPYC).", "Our DFT code, HSE06 single point with band energies (4 atoms, 245 k-points, bands at 2 k-points): 21 s on 16 vCPUs (AMD EPYC).", "Our DFT code, r²SCAN single point with band energies (4 atoms, 245 k-points, bands at 4 k-points): 5 s on 4 vCPUs (AMD EPYC).", "Our DFT code, r²SCAN DFPT Γ-point phonons, permittivity and Born charges with their ground state (4 atoms, 150 k-points, 968-point k-mesh for the density and further k-points of its own for the field's response): 52 s on 4 vCPUs (AMD EPYC).", "pydefect, finite-size charge corrections, 44 runs: 2 to 3 s each on 4 vCPUs, summing to 1.7 min.", "Its runs, timed or not, include those on the perfect crystal, and any on an element, but not those behind its hull of competing phases."]}}